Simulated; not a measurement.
{"formula": "LiHF", "space_group": "Fmmm", "property": "Bader charges", "method": {"name": "r²SCAN+rVV10, with Bader's analysis of the density", "program": "our DFT code", "known_error": "In our tests on over 100 crystals, our DFT code's and VASP's mean charges of an element differed by 0.01 e in the median, and by about 0.3 e at most, in perchlorates, where our DFT code's match a calculation with all the electrons."}, "notes": ["A Bader charge is not an oxidation state: in a salt it's usually smaller, and in an alloy it also counts how the atoms share the space.", "Our own script averages the atoms' charges, and gives any maximum of the density on a bond between two like atoms of a non-metal or metalloid to those atoms.", "The remaining notes are on the crystal's structure and ground state.", "The gap in r²SCAN+rVV10 is typically 20 to 30% too narrow, by our tests."], "structure": {"cell": {"a": 3.862, "b": 3.882, "c": 13.316}, "sites": [["Li", "8i", 0, 0, 0.1776], ["H", "8g", 0.0965, 0, 0], ["F", "8i", 0, 0, 0.3274]], "relaxed_in": "r²SCAN+rVV10", "starting_structure": "a calculated one from the Alexandria database"}, "values": {"mean_charges_e": {"Li": 0.91, "H": 0.0, "F": -0.91}, "mean_basin_volumes_Å3": {"Li": 2.9, "H": 7.5, "F": 14.6}}, "ground_state": {"method": "r²SCAN+rVV10", "program": "our DFT code", "energy_above_hull_meV_per_atom": 58, "magnetic_order": "none"}, "notes_on_the_results": {"notes": ["The remaining notes are on the crystal's structure and ground state.", "The crystal's relaxation began in space group C2/m with 6 atoms in the primitive cell, and ended within 0.03 Å of the higher symmetry of space group Fmmm."]}, "run_times": {"this_property": ["Our DFT code, r²SCAN+rVV10 single point with Bader charges (6 atoms, 800 k-points): 11 s on 4 vCPUs (Intel Xeon)."]}}